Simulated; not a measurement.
{"fragment": "CH3CHNCH3", "formula": "C3H7N", "face": "CsCl-type RuSi(110)", "about": "Part of a network of reactions for the thermal atomic layer deposition of RuSi on itself. The slab was cut from the crystal at rev-vdW-DF2's lattice (a = 2.931 Å), and is 6.3 Å thick, with its lowest 50% of atoms held and Ru and Si outermost. In rev-vdW-DF2 it had the lowest surface energy of 8 endings of 5 low-index faces that aren't polar, each in its smallest cell, at chemical potentials midway between those of the film's equilibria with its two neighbouring solids. In rev-vdW-DF2's tests of this slab with Cl, CO and an adatom, a finer k-mesh than the energies' moved an energy of adsorption by up to 0.03 eV (1.5%), a wider cell (where the site was the same) by 0.02 eV (1.1%), and more held layers by 0.04 eV (2.2%), where the percentages are of those energies' mean size. The film is taken to be this form of the crystal, though it may grow in another, or be amorphous.", "method": "Plane-wave PAW DFT. rev-vdW-DF2 made the structures and vibrations, from starts that learned potentials proposed, and r²SCAN+rVV10, optB88-vdW and RPBE are single points on those structures. optB88-vdW is close kin to rev-vdW-DF2, so their agreement shows little, and RPBE has no dispersion, so it binds large fragments too weakly. A star marks what is adsorbed. Each fragment is alone in its cell on a clean face, where a film that grows is crowded and rough. Energies are electronic, with no zero-point energy unless they say so. The slab is Ru32Si32, with its lowest 32 atoms held, in a cell of 0.97 nm² by 25 Å, with a dipole correction. Its k-mesh is 2×2 shifted for structures and 3×3 for energies, which are extrapolated from a Gaussian smearing of 0.2 eV. Each energy had a search for lower electronic states. rev-vdW-DF2's also tested for a magnet, and the other methods have spin only where it found one. Free molecules and solids were relaxed in rev-vdW-DF2 too, in cells and meshes of their own, and each method has one cutoff for them and the slab. Atoms count as bonded within 1.22 times the sum of their covalent radii plus 0.1 Å, and hollows of different stacking aren't told apart. Wavenumbers are with the slab held still, so by the reduced mass the stretch of a bond to one of its atoms is too low, by up to about half where that atom is much the lighter.", "search": "The learned potential PET-MAD relaxed 112 starts, which were made by docking it at random sites. It then tried 64 changes to the lowest. Another learned potential relaxed 144 more starts. DFT relaxed 5 of the proposed structures.", "known_errors": ["Against 9 binding energies of H, O and small molecules on Ru, Rh and Ir, derived from measurements, the mean absolute error was 0.33 eV (29% of the mean size) in rev-vdW-DF2, 0.49 (43%) in r²SCAN+rVV10, 0.33 (29%) in optB88-vdW and 0.29 (25%) in RPBE. In rev-vdW-DF2, all of them were too strong. RPBE's error is mostly that of NH₃ and two alkanes, which it binds too weakly or not at all. In rev-vdW-DF2, 7 differences between them of over 0.2 eV (0.61 on average) were 25% off, and 100% had the right sign. So rev-vdW-DF2 missed our pass mark (0.2 eV and 25%, with differences under 50% off and 85% right in sign). Trends between faces are barely tested. No measured case had a halogen, a precursor or a large ligand, or was on Mo or a compound.", "A random 75 early fragments were searched again, about three times as hard and from another seed. In rev-vdW-DF2 that found a state over 0.1 eV lower (3% of a mean formation energy) in 6 of them, by at most 0.8 eV. The larger ones among them had had about 50 to 65 starts on PET-MAD, where later ones have 112."], "adsorption_energy_eV": {"reaction": "CH3CHNCH3(g) → CH3CHNCH3*", "rev-vdW-DF2": -1.1, "r²SCAN+rVV10": -1.22, "optB88-vdW": -1.12, "RPBE": -0.19, "range": "1.03 eV, 113% of their mean size (0.12 eV without RPBE)", "signs": "agree"}, "formation_energy_eV": {"reaction": "3 CH4(g) + NH3(g) → CH3CHNCH3* + 4 H2(g)", "rev-vdW-DF2": 2.36, "r²SCAN+rVV10": 2.68, "optB88-vdW": 2.29, "RPBE": 3.61, "range": "1.32 eV, 48% of their mean size (0.39 eV without RPBE)", "signs": "agree"}, "desorption": {"about": "Whole, by detailed balance with an ideal gas, assuming that every collision sticks with no barrier, on 15 sites a nm². It may react sooner. The adsorbate's atoms vibrate harmonically on a rigid slab, with imaginary modes and those under 50 cm⁻¹ raised to that, which understates the entropy of what is loosely bound.", "°C": [200, 300, 400], "rev-vdW-DF2_zero_point_change_on_adsorbing_eV": 0.05, "free_energy_of_adsorption_at_10_Pa_eV": {"rev-vdW-DF2": [0.18, 0.42, 0.67], "r²SCAN+rVV10": [0.05, 0.3, 0.54], "optB88-vdW": [0.16, 0.4, 0.65]}, "log10_rate_constant_per_s": {"rev-vdW-DF2": [5.9, 7.7, 9.0], "r²SCAN+rVV10": [4.5, 6.6, 8.0], "optB88-vdW": [5.7, 7.5, 8.8], "range": [1.4, 1.1, 1.0]}, "unbound_at_this_structure_or_too_weakly_bound_for_a_rate_in": ["RPBE"]}, "in_rev-vdW-DF2": {"bonded": "N to 1 Ru", "bonds_to_the_slab_Å": {"N7–Ru(s)": [2.18]}, "own_bonds_Å": {"C1–C5": 1.5, "C5–N7": 1.29, "N7–C8": 1.47}, "bader_charge_e": 0.06, "bader_charges_e": {"C1": 0.01, "C5": 0.64, "N7": -1.11, "C8": 0.3}, "work_function_eV": {"clean": 5.14, "with_it": 3.74}, "d_band_centre_of_the_bonded_atoms_when_clean_eV": -1.33, "largest_move_of_a_slab_atom_Å": 0.15, "wavenumbers_cm-1": "37 59 67 118 121 151 187 213 358 442 625 774 899 985 1029 1075 1082 1132 1334 1362 1376 1406 1418 1435 1442 1610 2917 2936 2963 2978 2990 3010 3042", "poses_and_their_eV_above_it_on_the_structures_mesh": [["N to 1 Ru", 0.0], ["C to 1 Ru; N to 1 Ru and 1 Si", 0.05], ["C to 1 Ru; N to 1 Ru and 1 Si", 0.1], ["C to 1 Si; N to 1 Ru and 1 Si", 0.35]], "structure_Å": "C1 0.00 0.00 4.36; H2 -1.03 0.08 4.74; H3 0.55 0.90 4.65; H4 0.47 -0.86 4.87; C5 0.03 -0.17 2.88; H6 0.68 0.52 2.31; N7 -0.63 -1.03 2.19; C8 -1.50 -1.96 2.91; H9 -1.58 -2.90 2.35; H10 -1.13 -2.18 3.93; H11 -2.52 -1.53 2.99; Ru(s) -0.63 -1.09 0.01"}, "run_times": ["a search for a fragment's poses with the learned potential PET-MAD (75 atoms): 635 s on 16 vCPUs (Intel Xeon).", "relaxations with a learned potential, and not DFT (75 atoms): 25 s on one shared H100.", "rev-vdW-DF2 relaxation of a slab, 6 runs (64 to 75 atoms): 22 to 278 s each on 16 vCPUs (AMD EPYC, Intel Xeon).", "rev-vdW-DF2 single point on a slab, with a search for lower electronic states, 3 runs (64 to 75 atoms): 13 to 206 s each on 16 vCPUs (AMD EPYC).", "r²SCAN+rVV10 single point on a slab, with a search for lower electronic states, 2 runs (64 to 75 atoms): 79 to 350 s each on 16 vCPUs (AMD EPYC, Intel Xeon).", "optB88-vdW single point on a slab, with a search for lower electronic states, 2 runs (64 to 75 atoms): 22 to 36 s each on 16 vCPUs (AMD EPYC).", "RPBE single point on a slab, with a search for lower electronic states, 2 runs (64 to 75 atoms): 19 to 91 s each on 16 vCPUs (AMD EPYC, Intel Xeon).", "rev-vdW-DF2 force constants of an adsorbate by finite differences in the DFT code, 2 runs (75 atoms): 414 to 459 s each on 16 vCPUs (AMD EPYC, Intel Xeon)."]}